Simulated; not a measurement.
{"formula": "In4B6O15", "space_group": "R3", "property": "Seebeck coefficient against doping and temperature", "of": {"carriers": "holes"}, "method": {"name": "Boltzmann equation at a constant relaxation time, on r²SCAN's bands with spin–orbit coupling", "program": "The DFT code and BoltzTraP2 26.3.1", "known_error": "In our only tests with gaps over 1 eV in r²SCAN, on three oxides and TiCoSb, whose gaps reach 2.2 eV, it fell short of all 14 measured coefficients, typically by a third."}, "notes": ["BoltzTraP2 interpolated the bands from 78 k-points that symmetry leaves distinct, and misses further points near the edges by about 1 meV.", "Each mass is that of one parabolic band with as many holes and the same conductivity or Seebeck coefficient.", "The values without an axis are for grains of all orientations side by side.", "While one sign of carrier conducts, the coefficient depends on how the relaxation time changes with energy, and not on its length. The second set of values has scattering in proportion to the density of states, which in doped crystals missed measurements by more, nearly always falling short, and sometimes had the wrong sign.", "The highest power factor is sought among the dopings of 10¹⁷ to 10²¹ per cm³ that give the coefficient the carriers' own sign, and leave the Fermi level within 0.5 eV of the gap.", "Doping only moves the Fermi level in the static crystal's bands, which is crude at 10²¹ per cm³. Phonon drag and polarons are left out, and whether the crystal can be so doped or so heated isn't calculated.", "The remaining notes are on the crystal's structure and ground state.", "The gap in r²SCAN is typically 20 to 30% too narrow, by our tests."], "values": {"net_doping_per_cm3": [1e+18, 1e+19, 1e+20, 1e+21], "seebeck_coefficient_microvolt_per_K": {"300 K": [690, 492, 294, 102], "600 K": [736, 538, 339, 136], "900 K": [757, 559, 360, 156]}, "seebeck_coefficient_with_scattering_by_density_of_states_microvolt_per_K": {"300 K": [661, 464, 271, 101], "600 K": [728, 529, 331, 132], "900 K": [750, 551, 352, 148]}, "seebeck_coefficient_by_axis_microvolt_per_K": {"a": {"300 K": [680, 482, 284, 91], "600 K": [724, 526, 327, 122], "900 K": [746, 548, 349, 145]}, "c": {"300 K": [700, 501, 304, 112], "600 K": [747, 548, 349, 146], "900 K": [766, 567, 368, 164]}}, "conductivity_over_relaxation_time_1e18_per_ohm_m_s": {"300 K": [0.0073, 0.073, 0.72, 6.5], "600 K": [0.006, 0.06, 0.59, 5.3], "900 K": [0.0046, 0.046, 0.46, 4.0]}, "conductivity_over_relaxation_time_by_axis_1e18_per_ohm_m_s": {"a": {"300 K": [0.0055, 0.055, 0.54, 4.5], "600 K": [0.0041, 0.041, 0.41, 3.5], "900 K": [0.003, 0.03, 0.3, 2.5]}, "c": {"300 K": [0.011, 0.11, 1.1, 10], "600 K": [0.0098, 0.098, 0.97, 9.1], "900 K": [0.0079, 0.079, 0.78, 7.1]}}, "fermi_level_below_the_valence_band_top_eV": {"300 K": [-0.15, -0.09, -0.03, 0.06], "600 K": [-0.34, -0.23, -0.1, 0.04], "900 K": [-0.56, -0.38, -0.2, 0.0]}, "conductivity_mass_in_electron_masses": {"300 K": [3.9, 3.9, 3.9, 4.3], "600 K": [4.7, 4.7, 4.7, 5.3], "900 K": [6.1, 6.1, 6.1, 7.0]}, "seebeck_mass_in_electron_masses": {"300 K": [4.6, 4.6, 4.5, 3.7], "600 K": [3.3, 3.3, 3.2, 2.7], "900 K": [2.6, 2.6, 2.5, 2.2]}, "highest_power_factor_over_relaxation_time_1e10_W_per_m_K2_s": {"300 K": 8.8, "600 K": 11, "900 K": 11}, "doping_at_that_power_factor_per_cm3": {"300 K": 4e+20, "600 K": 5e+20, "900 K": 6e+20}, "seebeck_coefficient_at_that_power_factor_microvolt_per_K": {"300 K": 174, "600 K": 191, "900 K": 198}, "gap_of_these_bands_eV": 4.05}, "structure": {"cell": {"a": 13.006, "c": 6.748}, "sites": [["In", "3a", 0, 0, 0], ["In", "9b", 0.0396, 0.7803, 0.0624], ["B", "9b", 0.1783, 0.051, 0.3234], ["B", "9b", 0.1884, 0.7168, 0.3219], ["O", "9b", 0.0447, 0.1476, 0.2064], ["O", "9b", 0.0753, 0.6871, 0.276], ["O", "9b", 0.1483, 0.1262, 0.8433], ["O", "9b", 0.1599, 0.0493, 0.5267], ["O", "9b", 0.1837, 0.7878, 0.9009]], "relaxed_in": "r²SCAN", "starting_structure": "a guess, made by putting other elements into another crystal's structure, and relaxing or resizing it with learned potentials"}, "ground_state": {"method": "r²SCAN", "program": "dft", "energy_above_hull_meV_per_atom": 100, "magnetic_order": "none"}, "notes_on_the_results": {"notes": ["The bands have a gap of 4.05 eV, against a gap of 4.05 eV without spin–orbit coupling.", "Within 0.3 eV of their top, the valence bands have maxima at a point near k = (0, 0.99, 0.01) (2 valleys). Here k is in the reciprocal axes of the conventional cell. Valleys with a barrier of under 15 meV between them count as one."]}, "run_times": {"this_property": ["r²SCAN+SOC single point with band energies, 3 runs (25 atoms, 32 k-points): from 13 s (bands at 3 k-points) to 2.0 min (bands at 87 k-points) on 16 vCPUs (Intel Xeon), summing to 3.8 min.", "BoltzTraP2, band interpolation and Boltzmann transport (25 atoms, 26 bands, 78 irreducible k-points): 8 s on 4 vCPUs (Intel Xeon).", "BoltzTraP2, band interpolation and search for valleys (25 atoms, 26 bands, 78 irreducible k-points): 3 s on 4 vCPUs (Intel Xeon).", "Together these used 62 vCPU-minutes."]}}